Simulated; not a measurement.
{"formula": "SrYCoO4", "space_group": "Cmcm", "property": "band gap", "method": {"name": "HSE06, without phonons or spin–orbit coupling, but for the values that name the coupling", "program": "dft", "known_error": "In our tests on eight compounds of Cr, Fe, Co or Ni without moments, HSE06's gap was always wider than the measured one, by 0.5 to 2.3 eV, about as much as it lay above plain r²SCAN's."}, "notes": ["If this gap lies between the filled and the empty d levels of Co, HSE06 may overstate it, since in pyrite it sets such levels over 1 eV farther apart than GW does (Zhang and Jiang, 2021, Front. Chem. 9, 747972).", "Coordinates of k are in the reciprocal axes of the conventional cell."], "values": {"band_gap_eV": 2.75, "gap_type": "direct", "valence_top_at": "zone-boundary point k = (0, 1, 0)", "conduction_bottom_at": "zone-boundary point k = (0, 1, 0)", "least_direct_gap_eV": 2.75, "band_gap_with_spin_orbit_eV": 2.72}, "structure": {"cell": {"a": 5.263, "b": 11.921, "c": 5.298}, "sites": [["Sr", "4c", 0, 0.1034, 0.25], ["Y", "4c", 0, 0.3828, 0.25], ["Co", "4c", 0, 0.7483, 0.25], ["O", "4c", 0, 0.5733, 0.25], ["O", "4c", 0, 0.9056, 0.25], ["O", "8d", 0.25, 0.25, 0]], "relaxed_in": "r²SCAN+U (U = 2.3 eV on Co)", "starting_structure": "a guess, made by putting other elements into another crystal's structure, and relaxing or resizing it with learned potentials"}, "ground_state": {"method": "r²SCAN+U", "program": "dft", "energy_above_hull_meV_per_atom": 88, "band_gap_eV": 1.46, "magnetic_order": "none"}, "notes_on_the_results": {"notes": ["The gap with spin–orbit coupling is HSE06's, less the 0.03 eV that the coupling takes from the gap in r²SCAN on this structure.", "The remaining notes are on the crystal's structure and ground state.", "Another structure of this formula, one from the Materials Project in space group Aem2, lies 35 meV per atom below the crystal."]}, "run_times": {"this_property": ["HSE06 single point with band energies (14 atoms, 90 k-points, bands at 6 k-points): 12 s on 16 vCPUs (AMD EPYC).", "r²SCAN single point, 2 runs (14 atoms): 4 s (75 k-points) and 8 s (300 k-points) on 4 vCPUs (AMD EPYC).", "r²SCAN single point with band energies (14 atoms, 144 k-points, bands at 147 k-points): 16 s on 16 vCPUs (Intel Xeon).", "r²SCAN single point with band energies (14 atoms, 144 k-points, bands at 8 k-points): 6 s on 4 vCPUs (AMD EPYC).", "r²SCAN+SOC single point with band energies (14 atoms, 96 k-points, with a search for the band edges over many further k-points): 8 s on 16 vCPUs (AMD EPYC).", "Together these used 11 vCPU-minutes.", "Of these, the runs added for a hybrid functional (methods run: HSE06) used 3.2 vCPU-minutes.", "Of these, the runs added for a study of the band edges with spin–orbit coupling (methods run: r²SCAN, r²SCAN+SOC) used 7.6 vCPU-minutes.", "A calculation may also rest on runs that weren't added for it."]}}